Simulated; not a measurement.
{"formula": "K2PdSe10", "space_group": "Pbam", "property": "relaxed structure and ground state", "method": {"name": "revPBE", "program": "dft", "in_general": "The crystal is relaxed with density functional theory in a plane-wave PAW code, using revPBE, a GGA functional, with spin. DFT starts from a learned potential's guess (PET-MAD or PET-OMat) where that lies near the starting structure, and from the starting structure too where the guess goes far. A few collinear magnetic orders are tried wherever a moment survives, and the relaxation keeps the starting symmetry unless such an order lowers it. All this is at 0 K, for perfectly ordered crystals, without zero-point energy, spin–orbit coupling, a Hubbard U or long-range dispersion forces."}, "structure": {"cell": {"a": 10.032, "b": 18.42, "c": 11.644}, "sites": [["K", "4g", 0.1801, 0.0956, 0], ["K", "4h", 0.3252, 0.3998, 0.5], ["Pd", "4e", 0, 0, 0.2505], ["Se", "4g", 0.1978, 0.4046, 0], ["Se", "4h", 0.1818, 0.1658, 0.5], ["Se", "8i", 0.0251, 0.8661, 0.2289], ["Se", "8i", 0.1992, 0.6338, 0.3297], ["Se", "8i", 0.253, 0.3379, 0.169], ["Se", "8i", 0.254, 0.5133, 0.2715]], "relaxed_in": "revPBE", "starting_structure": "a measured one from the Crystallography Open Database", "before_relaxation": {"space_group": "Pbam", "cell": {"a": 8.293, "b": 16.432, "c": 10.987}, "sites": [["K", "4g", 0.2224, 0.1256, 0], ["K", "4h", 0.2329, 0.3881, 0.5], ["Pd", "4e", 0, 0, 0.2515], ["Se", "4g", 0.1464, 0.4106, 0], ["Se", "4h", 0.1729, 0.1763, 0.5], ["Se", "8i", 0.0353, 0.8535, 0.2322], ["Se", "8i", 0.1555, 0.6524, 0.3329], ["Se", "8i", 0.1992, 0.3249, 0.1666], ["Se", "8i", 0.2083, 0.5175, 0.2692]]}}, "values": {"volume_Å3_per_atom": 41.38, "density_g_per_cm3": 3.01, "formation_energy_eV_per_atom": -0.38, "band_gap_eV": 1.3, "least_direct_gap_eV": 1.3, "magnetic_order": "none"}, "measured": ["The calculation began from the structure of COD 8107492 (Kim, Zeitschrift für Kristallographie - New Crystal Structures, 2023, doi:10.1515/ncrs-2023-0081)."], "notes_on_the_results": {"notes": ["Relaxed K₂PdSe₁₀: space group Pbam, 52 atoms in the primitive cell, 41.38 Å³ per atom, 3.01 g/cm³", "Neighbours: K1 and K2 have 7 Se at 3.44 to 4.09 Å and 2 Pd at 3.86 Å [more Se from 4.55 Å]. Pd has 4 Se at 2.49 Å [PdSe₄ square]. Se1, Se2, Se4 and Se5 have 2 Se at 2.38 to 2.39 Å (110 to 112° apart) and 1 K at 3.73 to 4.09 Å. Se3 and Se6 have 1 Se at 2.39 Å, 1 Pd at 2.49 Å (Se–Se–Pd 110°) and 2 K at 3.44 to 3.57 Å.", "The strongest bonds, judged by their lengths, form chains, and the shortest contact between those is Se–Se at 4.23 Å.", "DFT ends in this structure both from the starting structure and from a learned potential's guess.", "Formation energy: −0.380 eV per atom, from bcc K (space group Im-3m), fcc Pd (space group Fm-3m, ferromagnetic in revPBE, unlike the real metal) and trigonal Se (space group P3_121).", "Magnetism: no moments survive from a start with parallel spins.", "Band gap (revPBE): 1.30 eV, direct, at Γ. The valence bands are as high at a point near k = (0, 0, 0.22), to within 0.01 eV. Here k is in the reciprocal axes of the conventional cell."]}, "run_times": {"this_calculation": ["The learned potential PET-MAD, first guess at the structure, which DFT may not use (52 atoms): 24 s on 4 vCPUs (AMD EPYC).", "revPBE single point, 2 runs (52 atoms, 8 k-points, spin-polarised): 20 to 37 s each on 16 vCPUs.", "revPBE relaxation, 5 runs (52 atoms): from 17 s (8 k-points, 2 steps) to 99 s (12 k-points, 15 steps) on 16 vCPUs (AMD EPYC), summing to 4.3 min.", "revPBE single point with band energies, 2 runs (52 atoms, 8 k-points): 36 s (bands at 12 k-points) and 49 s (bands at 20 k-points) on 16 vCPUs (AMD EPYC).", "Together these used 1.8 vCPU-hours."]}}